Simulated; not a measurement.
{"material": "amorphous Ta₀.₆Si₀.₄O₂.₃ on monolayer MoTe₂", "family": "amorphous insulators on monolayer channels", "design": {"channel": "MoTe2", "host": "Ta", "guest": "Si", "share": 0.4, "nitrogen": 0}, "what": "one periodic stack of amorphous Ta₀.₆Si₀.₄O₂.₃ and monolayer MoTe₂, with two interfaces", "formula": "Mo12Ta26H8O103Si17Te24", "method": "A stack is periodic, with one perfect trigonal prismatic sheet of 12 formula units between the two faces of a film of the insulator. The film was melted and quenched alone by the learned potential PET-MAD, with every mass set to 25 u, and four hydrogens on each face, which extra anions balance (two H₂O in an oxide). Restraints kept it within 21 Å, the anions apart, and each hydrogen on an anion near its face. That potential, with D3's dispersion, laid the sheet on the film and set the stack's height. Then r²SCAN+rVV10 relaxed its atoms for up to about eight steps at Γ, and r²SCAN at one other k-point lined up the sheet and the film's middle by the potentials at their atoms. The insulator's edges are medians over 6 cells of the glass alone, which PET-MAD quenched and r²SCAN relaxed. They are from PBE0 with 1/ε∞ of exact exchange, in one snapshot of PET-MAD's zero-point and 300 K vibrations. The sheet is cut from the 2H crystal, as r²SCAN+rVV10 relaxes that. Its edges are the free sheet's in HSE06, each moved as spin–orbit coupling moves r²SCAN's. The code is our DFT code, but for the crystal, the spin–orbit shifts and the glass's ε∞, which are VASP's.", "check_against_measurements": {"summary": "This method failed its check, against 20 barriers for holes by photoemission on MoS₂ and WS₂ of one or more layers. A change of insulator was 1.31 eV off (root mean square), where 0.5 was allowed and predicting no change gives 1.28. The values were 1.0 eV off, and the worst, one each of TiO₂ and ZnO, 2.5 eV. Three changes of channel on silica were 0.95 eV off, against 0.57. Six conduction edges by internal photoemission were from 0.4 eV too low to 1.4 eV too high. These figures are from before hydrogen was tethered to the anions in the melt. The channel's gap, which the barrier for electrons subtracts, is unchecked, as are the density, the permittivity and the bonds.", "properties": {}}, "caveats": ["The barriers rest on the dipoles of the film's faces, which the potential and the assumed amount of hydrogen set, and the standard errors leave that out. The potential feels no long-range field, and nothing keeps a film unpolarised. So a stack's barriers are for the film's middle, between faces whose own can differ by 2 eV. An insulator that is grown on a sheet may meet it quite differently, and its screening of the sheet's gap isn't included.", "A stack has a gap if r²SCAN gives it over 0.3 eV at its one k-point. The others are averaged in, and the mean is unsound if they are the majority.", "By our own rule, a cell is partly crystallised if its cations' strongest Bragg peak is over half a perfect crystal's. Glassy ones have 0.15 to 0.4 of it, and some lie between.", "The hybrid's gaps of these glasses can miss those of real films by about 2 eV either way. Silica's is 9.9 eV against a measured 8.9 (Afanas'ev and Stesmans, 2000).", "The quick quench leaves defects in some films, such as molecules of water, or silicon with under four anions."], "this_stack": {"electron_barrier_ev": 1.065, "hole_barrier_ev": 3.942, "r2scan_gap_at_one_k_point_ev": 1.516}, "mean_of_all_stacks": {"electron_barrier_ev": 0.659, "hole_barrier_ev": 4.347, "percent_with_a_gap": 93.75}, "partly_crystallised": false, "strongest_bragg_peak_of_the_cations": 0.231, "closest_pair_across_without_hydrogen": {"atoms": "Te–O", "angstrom": 2.85}, "hydrogens_on_no_anion": 0, "oxygens_with_two_or_more_hydrogens": 0, "silicons_with_under_four_anions": 0, "quench_ps": 13.8, "structure_from_learned_potential": {"lattice_angstrom": [[12.271, 0.0, 0.0], [-6.135, 10.627, 0.0], [0.0, 0.0, 28.361]], "sites_fractional": [["Mo", 0.1554, 0.6482, 0.0663], ["Te", 0.8203, 0.3127, 0.0049], ["Te", 0.8222, 0.3144, 0.1306], ["Mo", 0.3216, 0.9814, 0.0664], ["Te", 0.9866, 0.6473, 0.004], ["Te", 0.9896, 0.6487, 0.1303], ["Mo", 0.1555, 0.1487, 0.0664], ["Te", 0.8237, 0.8162, 0.0028], ["Te", 0.8207, 0.8137, 0.13], ["Mo", 0.3212, 0.4812, 0.0648], ["Te", 0.9889, 0.1489, 0.0035], ["Te", 0.9893, 0.1486, 0.1303], ["Mo", 0.4882, 0.8147, 0.0658], ["Te", 0.1529, 0.4808, 0.0022], ["Te", 0.1576, 0.4829, 0.1296], ["Mo", 0.4894, 0.3159, 0.0662], ["Te", 0.1547, 0.9811, 0.0033], ["Te", 0.1556, 0.982, 0.1299], ["Mo", 0.6566, 0.6476, 0.0651], ["Te", 0.3222, 0.3142, 0.0023], ["Te", 0.3222, 0.3166, 0.1289], ["Mo", 0.8231, 0.9821, 0.0669], ["Te", 0.4892, 0.6482, 0.0019], ["Te", 0.4894, 0.6471, 0.1271], ["Mo", 0.6545, 0.1474, 0.0677], ["Te", 0.3215, 0.8151, 0.0026], ["Te", 0.3226, 0.8149, 0.1292], ["Mo", 0.8211, 0.4807, 0.0674], ["Te", 0.4892, 0.1484, 0.0035], ["Te", 0.4872, 0.1484, 0.1301], ["Mo", 0.9883, 0.8151, 0.067], ["Te", 0.6565, 0.4801, 0.0024], ["Te", 0.6548, 0.4824, 0.1299], ["Mo", 0.9893, 0.3152, 0.0671], ["Te", 0.6571, 0.9826, 0.0039], ["Te", 0.6542, 0.9796, 0.13], ["O", 0.9827, 0.2571, 0.8862], ["O", 0.8199, 0.4194, 0.471], ["Ta", 0.8375, 0.7766, 0.6312], ["Si", 0.0373, 0.0558, 0.3281], ["O", 0.2712, 0.9224, 0.74], ["O", 0.3354, 0.7115, 0.3439], ["Ta", 0.1607, 0.6679, 0.3206], ["Si", 0.3319, 0.7089, 0.6546], ["Si", 0.309, 0.5619, 0.7981], ["Ta", 0.9608, 0.0862, 0.6301], ["Ta", 0.6414, 0.3148, 0.7583], ["O", 0.9988, 0.6483, 0.3125], ["O", 0.0041, 0.1644, 0.316], ["Si", 0.3667, 0.944, 0.6961], ["O", 0.3062, 0.5533, 0.4061], ["O", 0.8902, 0.1635, 0.6686], ["O", 0.9139, 0.9327, 0.5966], ["O", 0.451, 0.1, 0.3172], ["O", 0.5744, 0.7649, 0.5408], ["O", 0.1296, 0.165, 0.6391], ["O", 0.1955, 0.3694, 0.6882], ["O", 0.6921, 0.2181, 0.4161], ["O", 0.8726, 0.8597, 0.7674], ["O", 0.3918, 0.7311, 0.4722], ["O", 0.3828, 0.2744, 0.6564], ["O", 0.0968, 0.4906, 0.3248], ["O", 0.5151, 0.7658, 0.4015], ["Ta", 0.2073, 0.4192, 0.4437], ["O", 0.6654, 0.9484, 0.4717], ["Ta", 0.3123, 0.0385, 0.4652], ["O", 0.493, 0.9257, 0.2848], ["O", 0.2399, 0.5971, 0.8399], ["O", 0.1453, 0.36, 0.2605], ["O", 0.6147, 0.2619, 0.5161], ["O", 0.4122, 0.5116, 0.6379], ["O", 0.5824, 0.9352, 0.8061], ["O", 0.8887, 0.2913, 0.353], ["Ta", 0.4495, 0.6188, 0.3571], ["O", 0.9409, 0.9185, 0.3074], ["O", 0.9606, 0.1717, 0.5741], ["O", 0.2117, 0.1305, 0.4725], ["Si", 0.8359, 0.9468, 0.7344], ["O", 0.1524, 0.7567, 0.8118], ["O", 0.4573, 0.9426, 0.3776], ["O", 0.6615, 0.7232, 0.6291], ["O", 0.492, 0.5292, 0.5515], ["Ta", 0.8182, 0.6895, 0.7542], ["O", 0.1215, 0.9012, 0.4657], ["O", 0.3865, 0.0652, 0.6681], ["Ta", 0.5661, 0.7734, 0.4742], ["Ta", 0.8732, 0.3029, 0.855], ["O", 0.7179, 0.1598, 0.8628], ["O", 0.2612, 0.3483, 0.5729], ["Si", 0.2947, 0.4235, 0.268], ["O", 0.7428, 0.2375, 0.733], ["O", 0.671, 0.1052, 0.3347], ["O", 0.8389, 0.1763, 0.4972], ["O", 0.4874, 0.7935, 0.2063], ["Ta", 0.512, 0.6546, 0.5945], ["O", 0.8921, 0.4158, 0.9047], ["O", 0.8925, 0.2946, 0.2543], ["O", 0.0681, 0.4492, 0.445], ["O", 0.8679, 0.7144, 0.6916], ["Ta", 0.3585, 0.7867, 0.4116], ["O", 0.2702, 0.0319, 0.3943], ["O", 0.9975, 0.3891, 0.5396], ["O", 0.914, 0.0217, 0.4697], ["O", 0.4618, 0.6588, 0.7858], ["O", 0.2221, 0.8604, 0.3125], ["Si", 0.969, 0.2468, 0.5273], ["O", 0.2425, 0.6882, 0.2611], ["O", 0.5044, 0.9943, 0.9032], ["O", 0.4595, 0.1872, 0.4429], ["Ta", 0.8888, 0.2347, 0.7303], ["Si", 0.1304, 0.6344, 0.8409], ["Si", 0.4714, 0.211, 0.6551], ["O", 0.4389, 0.7228, 0.6922], ["O", 0.3321, 0.446, 0.8127], ["O", 0.0608, 0.6554, 0.4847], ["Si", 0.2844, 0.858, 0.7879], ["Si", 0.7647, 0.1813, 0.3785], ["O", 0.7658, 0.3777, 0.82], ["O", 0.0785, 0.2609, 0.4895], ["O", 0.1027, 0.6475, 0.8963], ["O", 0.5574, 0.1702, 0.7954], ["O", 0.201, 0.5803, 0.6638], ["Ta", 0.0063, 0.32, 0.3033], ["Ta", 0.0784, 0.1268, 0.4439], ["O", 0.892, 0.9501, 0.6821], ["O", 0.3807, 0.0723, 0.5277], ["O", 0.2178, 0.5281, 0.7536], ["Si", 0.377, 0.3951, 0.5348], ["Ta", 0.2772, 0.0207, 0.3319], ["O", 0.8634, 0.6823, 0.5931], ["O", 0.3472, 0.3327, 0.25], ["Ta", 0.5132, 0.5172, 0.8024], ["O", 0.3072, 0.8256, 0.6601], ["O", 0.0062, 0.3995, 0.7087], ["Si", 0.8053, 0.0603, 0.4614], ["Ta", 0.6933, 0.5757, 0.4176], ["O", 0.3678, 0.9596, 0.8276], ["O", 0.9333, 0.2898, 0.7955], ["O", 0.8835, 0.6539, 0.8117], ["Ta", 0.9785, 0.4839, 0.4898], ["Si", 0.521, 0.0171, 0.3293], ["O", 0.8712, 0.7072, 0.2523], ["O", 0.6845, 0.4276, 0.3928], ["Ta", 0.2835, 0.3415, 0.6392], ["O", 0.5426, 0.3836, 0.7819], ["O", 0.8166, 0.0996, 0.4065], ["Si", 0.868, 0.517, 0.8014], ["O", 0.7743, 0.6657, 0.3527], ["O", 0.3353, 0.9008, 0.4526], ["Ta", 0.4253, 0.7577, 0.2635], ["O", 0.3898, 0.7065, 0.6035], ["O", 0.5269, 0.7091, 0.301], ["O", 0.0432, 0.0465, 0.3853], ["O", 0.5433, 0.5554, 0.3821], ["Ta", 0.6327, 0.317, 0.4496], ["O", 0.1795, 0.0917, 0.308], ["O", 0.349, 0.7769, 0.7732], ["O", 0.8715, 0.6694, 0.4377], ["Ta", 0.9146, 0.7504, 0.3178], ["O", 0.1612, 0.2831, 0.4051], ["O", 0.6832, 0.8721, 0.7315], ["Si", 0.1565, 0.4725, 0.7034], ["O", 0.4986, 0.9591, 0.7164], ["O", 0.6542, 0.6963, 0.4553], ["O", 0.1715, 0.7133, 0.3954], ["O", 0.0319, 0.8209, 0.3715], ["O", 0.5232, 0.22, 0.6023], ["O", 0.8029, 0.4984, 0.7483], ["O", 0.6146, 0.4614, 0.4687], ["O", 0.3629, 0.5532, 0.2352], ["O", 0.886, 0.0844, 0.7554], ["O", 0.5818, 0.5586, 0.8574], ["O", 0.5741, 0.2834, 0.6963], ["O", 0.4217, 0.2946, 0.5367], ["O", 0.3294, 0.4247, 0.4855], ["O", 0.3314, 0.4704, 0.3215], ["Ta", 0.5464, 0.042, 0.838], ["O", 0.6489, 0.6232, 0.7562], ["O", 0.9974, 0.5207, 0.8195], ["Ta", 0.0472, 0.7583, 0.4306], ["Si", 0.4892, 0.2119, 0.5465], ["Ta", 0.5147, 0.8254, 0.7464], ["H", 0.2953, 0.246, 0.2595], ["H", 0.8047, 0.2623, 0.2613], ["H", 0.8913, 0.6501, 0.2366], ["H", 0.4264, 0.5636, 0.2126], ["H", 0.0243, 0.2211, 0.8687], ["H", 0.1751, 0.6958, 0.9161], ["H", 0.9619, 0.5003, 0.9101], ["H", 0.5731, 0.021, 0.9252]]}, "structure_after_r2scan": {"lattice_angstrom": [[12.271, 0.0, 0.0], [-6.135, 10.627, 0.0], [0.0, 0.0, 28.361]], "sites_fractional": [["Mo", 0.1034, 0.6246, 0.0674], ["Te", 0.7667, 0.2898, 0.0035], ["Te", 0.7677, 0.291, 0.1311], ["Mo", 0.2668, 0.9563, 0.0673], ["Te", 0.9345, 0.6247, 0.0048], ["Te", 0.9345, 0.6238, 0.1303], ["Mo", 0.103, 0.124, 0.067], ["Te", 0.7701, 0.792, 0.0031], ["Te", 0.7671, 0.7902, 0.1315], ["Mo", 0.2641, 0.4539, 0.0656], ["Te", 0.9353, 0.1241, 0.0044], ["Te", 0.9358, 0.1248, 0.1306], ["Mo", 0.4354, 0.7935, 0.067], ["Te", 0.099, 0.4571, 0.0029], ["Te", 0.1016, 0.4573, 0.1306], ["Mo", 0.4343, 0.2934, 0.0666], ["Te", 0.101, 0.9566, 0.0037], ["Te", 0.1017, 0.9578, 0.1311], ["Mo", 0.6052, 0.6244, 0.0662], ["Te", 0.267, 0.2895, 0.0023], ["Te", 0.2673, 0.2914, 0.13], ["Mo", 0.7692, 0.9565, 0.0675], ["Te", 0.4352, 0.6246, 0.0035], ["Te", 0.4342, 0.622, 0.1266], ["Mo", 0.6022, 0.1268, 0.0671], ["Te", 0.2685, 0.7914, 0.0039], ["Te", 0.2697, 0.7914, 0.1312], ["Mo", 0.7663, 0.4556, 0.0671], ["Te", 0.4337, 0.1248, 0.0039], ["Te", 0.4339, 0.126, 0.1301], ["Mo", 0.9343, 0.7925, 0.0677], ["Te", 0.6024, 0.4573, 0.0026], ["Te", 0.6013, 0.4578, 0.1305], ["Mo", 0.9339, 0.2918, 0.0672], ["Te", 0.6047, 0.9597, 0.0053], ["Te", 0.6031, 0.9614, 0.1301], ["O", 0.971, 0.2501, 0.8915], ["O", 0.8531, 0.4313, 0.4716], ["Ta", 0.842, 0.7851, 0.6286], ["Si", 0.0485, 0.0569, 0.3258], ["O", 0.2684, 0.9199, 0.7369], ["O", 0.345, 0.7091, 0.3487], ["Ta", 0.174, 0.6724, 0.32], ["Si", 0.3355, 0.7131, 0.6534], ["Si", 0.3241, 0.5746, 0.7986], ["Ta", 0.9776, 0.0955, 0.6321], ["Ta", 0.6497, 0.3168, 0.7584], ["O", 0.0202, 0.6652, 0.307], ["O", 0.0092, 0.1605, 0.3134], ["Si", 0.3675, 0.9476, 0.6938], ["O", 0.3241, 0.5356, 0.4085], ["O", 0.9089, 0.1727, 0.671], ["O", 0.9256, 0.9435, 0.5961], ["O", 0.4743, 0.1137, 0.3197], ["O", 0.5622, 0.756, 0.538], ["O", 0.146, 0.1661, 0.6424], ["O", 0.2003, 0.3724, 0.6866], ["O", 0.7243, 0.2366, 0.4165], ["O", 0.8753, 0.8581, 0.7657], ["O", 0.4009, 0.7581, 0.4706], ["O", 0.4072, 0.2894, 0.6532], ["O", 0.1102, 0.4965, 0.3185], ["O", 0.5236, 0.7679, 0.4036], ["Ta", 0.2233, 0.397, 0.4447], ["O", 0.6868, 0.9598, 0.4738], ["Ta", 0.3406, 0.069, 0.4624], ["O", 0.5083, 0.9287, 0.2911], ["O", 0.2504, 0.6077, 0.8391], ["O", 0.1684, 0.3552, 0.263], ["O", 0.6428, 0.2707, 0.5169], ["O", 0.4152, 0.5181, 0.6392], ["O", 0.588, 0.9442, 0.8038], ["O", 0.9114, 0.298, 0.3511], ["Ta", 0.4648, 0.6167, 0.3611], ["O", 0.9589, 0.9195, 0.303], ["O", 0.9851, 0.188, 0.5771], ["O", 0.2546, 0.1559, 0.4779], ["Si", 0.8443, 0.951, 0.7343], ["O", 0.1579, 0.7613, 0.8107], ["O", 0.4727, 0.9564, 0.3833], ["O", 0.6677, 0.7394, 0.6281], ["O", 0.5087, 0.5295, 0.5566], ["Ta", 0.8245, 0.69, 0.75], ["O", 0.1059, 0.9388, 0.4582], ["O", 0.3853, 0.0703, 0.6673], ["Ta", 0.5782, 0.7865, 0.4721], ["Ta", 0.8717, 0.3033, 0.8581], ["O", 0.7119, 0.1655, 0.8648], ["O", 0.2785, 0.3459, 0.5736], ["Si", 0.319, 0.4291, 0.2692], ["O", 0.7522, 0.2377, 0.7346], ["O", 0.6883, 0.1092, 0.3384], ["O", 0.8658, 0.1854, 0.4989], ["O", 0.5153, 0.801, 0.2107], ["Ta", 0.5152, 0.658, 0.5948], ["O", 0.8957, 0.4241, 0.904], ["O", 0.9162, 0.2991, 0.2487], ["O", 0.0919, 0.4433, 0.4435], ["O", 0.8766, 0.7203, 0.6874], ["Ta", 0.3611, 0.7954, 0.4104], ["O", 0.2877, 0.0691, 0.3933], ["O", 0.0335, 0.4028, 0.5377], ["O", 0.9297, 0.0217, 0.4703], ["O", 0.4747, 0.6725, 0.7836], ["O", 0.2488, 0.8765, 0.3209], ["Si", 0.9985, 0.2565, 0.5278], ["O", 0.2668, 0.7089, 0.2635], ["O", 0.4944, 0.9741, 0.8998], ["O", 0.4941, 0.2016, 0.4413], ["Ta", 0.8997, 0.2385, 0.7338], ["Si", 0.1372, 0.6401, 0.8403], ["Si", 0.4843, 0.2135, 0.654], ["O", 0.4466, 0.733, 0.69], ["O", 0.3523, 0.4634, 0.8151], ["O", 0.0888, 0.6686, 0.4834], ["Si", 0.2875, 0.8623, 0.7857], ["Si", 0.7901, 0.1916, 0.3789], ["O", 0.7731, 0.3833, 0.8184], ["O", 0.1021, 0.254, 0.4917], ["O", 0.1044, 0.65, 0.895], ["O", 0.5621, 0.177, 0.7957], ["O", 0.205, 0.5863, 0.6657], ["Ta", 0.0218, 0.3212, 0.2993], ["Ta", 0.0944, 0.0927, 0.4448], ["O", 0.9012, 0.9553, 0.6819], ["O", 0.411, 0.0785, 0.5238], ["O", 0.234, 0.5313, 0.7535], ["Si", 0.3987, 0.3962, 0.5368], ["Ta", 0.2992, 0.0398, 0.3317], ["O", 0.8561, 0.6884, 0.5881], ["O", 0.3796, 0.3486, 0.2479], ["Ta", 0.5293, 0.529, 0.7988], ["O", 0.3116, 0.8311, 0.6569], ["O", 0.016, 0.4051, 0.7134], ["Si", 0.8287, 0.0699, 0.4626], ["Ta", 0.7199, 0.5937, 0.4222], ["O", 0.3706, 0.9694, 0.8234], ["O", 0.9362, 0.2892, 0.7994], ["O", 0.8892, 0.6569, 0.8082], ["Ta", 0.0149, 0.4963, 0.4871], ["Si", 0.5382, 0.0263, 0.3331], ["O", 0.8427, 0.6815, 0.2588], ["O", 0.7125, 0.4465, 0.3959], ["Ta", 0.2956, 0.3447, 0.6397], ["O", 0.5533, 0.3918, 0.7789], ["O", 0.838, 0.1085, 0.4079], ["Si", 0.8772, 0.5213, 0.799], ["O", 0.7957, 0.6833, 0.359], ["O", 0.2883, 0.8927, 0.4457], ["Ta", 0.4477, 0.7632, 0.2664], ["O", 0.387, 0.7033, 0.602], ["O", 0.544, 0.7145, 0.3069], ["O", 0.0406, 0.037, 0.383], ["O", 0.5653, 0.5619, 0.3869], ["Ta", 0.669, 0.3362, 0.4516], ["O", 0.1917, 0.0973, 0.3063], ["O", 0.3548, 0.783, 0.7714], ["O", 0.8997, 0.6838, 0.441], ["Ta", 0.9234, 0.7516, 0.3171], ["O", 0.1851, 0.2594, 0.4083], ["O", 0.6919, 0.884, 0.7299], ["Si", 0.1653, 0.4766, 0.7043], ["O", 0.5, 0.9656, 0.7145], ["O", 0.6726, 0.7122, 0.4577], ["O", 0.1736, 0.7055, 0.3936], ["O", 0.0468, 0.8216, 0.3719], ["O", 0.5407, 0.2138, 0.6027], ["O", 0.8126, 0.5008, 0.7455], ["O", 0.6488, 0.4772, 0.4737], ["O", 0.3779, 0.5651, 0.2409], ["O", 0.8994, 0.0877, 0.757], ["O", 0.6143, 0.5813, 0.8502], ["O", 0.5857, 0.2809, 0.6956], ["O", 0.449, 0.3001, 0.5389], ["O", 0.3543, 0.4257, 0.4872], ["O", 0.3559, 0.4709, 0.323], ["Ta", 0.5462, 0.0428, 0.8384], ["O", 0.6554, 0.6285, 0.7486], ["O", 0.0064, 0.5261, 0.8174], ["Ta", 0.0757, 0.7818, 0.4318], ["Si", 0.5151, 0.2155, 0.5465], ["Ta", 0.5226, 0.8357, 0.7447], ["H", 0.3191, 0.2604, 0.2444], ["H", 0.8268, 0.2676, 0.249], ["H", 0.8617, 0.6466, 0.2318], ["H", 0.3951, 0.5705, 0.2069], ["H", 0.005, 0.2008, 0.8787], ["H", 0.1712, 0.698, 0.9174], ["H", 0.9635, 0.5106, 0.9086], ["H", 0.5528, 0.9879, 0.9253]]}, "definitions": "The barrier for holes is the channel's valence edge less the insulator's, and that for electrons is the insulator's conduction edge less the channel's. By our own rule, the glass's valence edge passes over one filled level for every 20 anions, which in oxides usually puts it 0.2 to 0.7 eV under the highest, and with nitrogen can put it further. Its conduction edge passes over up to as many empty levels that are spread over fewer than ten atoms.", "run_times": ["r²SCAN and HSE06 on the channel in our DFT code, 2 runs (3 to 12 atoms): 17 to 235 s each on 16 vCPUs (AMD EPYC, Intel Xeon).", "melt, quench and vibrations of the glass with PET-MAD, 6 runs (99 atoms): 1,942 to 2,043 s each on 4 vCPUs (AMD EPYC).", "r²SCAN relaxation of the glass in our DFT code, 6 runs (99 atoms): 217 to 488 s each on 16 vCPUs (AMD EPYC, Intel Xeon).", "levels of the glass in our DFT code, once with HSE06 and twice with dielectric-dependent PBE0, 6 runs (99 atoms): 219 to 528 s each on 16 vCPUs (AMD EPYC, Intel Xeon).", "melt and quench of the film with PET-MAD, 16 runs (154 atoms): 1,973 to 4,379 s each on 4 vCPUs (AMD EPYC).", "relaxation of the sheet on the film with PET-MAD and D3, 16 runs (190 atoms): 399 to 1,083 s each on 4 vCPUs (AMD EPYC).", "r²SCAN+rVV10 relaxation of the stack in our DFT code, 16 runs (190 atoms): 108 to 1,097 s each on 16 vCPUs (AMD EPYC, Intel Xeon)."]}